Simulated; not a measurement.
{"material": "amorphous SiO₂/largely crystalline HfO₂ with an oxide layer of Sn", "family": "dipole layers between amorphous silica and largely crystalline hafnia", "design": {"dopant": "Sn", "codopant": null, "share": 50}, "added_cations_1e14_per_cm2": {"Sn": 7.26}, "method": "Learned potentials made this structure. NEP89 quenched the two films, and PET-MAD relaxed them, and then, with every mass set to 25 u, melted the middle of the stack at 5000 K, held it at 3200 K for 4.5 ps, cooled it to 1400 K in 9 ps and then to 100 K, and relaxed it. r²SCAN at 500 eV (PAW, Γ point, dipole correction) then relaxed it for up to 12 steps, towards 0.12 eV/Å. Atoms tagged 0 stayed where the potentials put them, and those tagged 2 moved as one body. The undoped stacks' and crystalline oxides' values were calculated beforehand in the DFT code, with the same PAW files. A threshold shift is the vacuum step of a blank, which is the same stack with a layer of HfO₂, less this stack's.", "check_against_measurements": "This method missed its check: for six elements, differences between mean shifts were 0.32 V off, where 0.25 was allowed and predicting no change gives 0.44. That supports a large change's direction, and not its size. The other quantities are unchecked. No measured shift was compared for Sn.", "limits": "There is no silicon channel, gate metal or fixed charge, and the layer was put at the interface by hand. The potentials have no explicit long-range electrostatics. PET-MAD's energies favour large dipoles more than r²SCAN's do, so it probably exaggerates differences between layers. The slab's free faces can set its gap. The melt's height is fixed by an assumed volume for each oxide, which the added thickness mostly repeats.", "note": "This is one small glass. Its step scatters from glass to glass by 0.6 to 1.2 V, depending on the layer, so only the mean of many is a prediction. A state's shares are as the DFT code divides it among the atoms, and another division would give other shares.", "zero_of_the_shifts": "The blank only adds HfO₂ to HfO₂, which should shift nothing, yet its vacuum step lies 0.26 ± 0.05 V from that of the stack with no layer, for an unknown cause. So the zero of these shifts is unsure by about that much, and those from the blank were mostly more negative than the measured ones. This layer's mean shift is negative from the blank and positive from the stack with no layer, so the calculation doesn't show which way it moves a threshold.", "threshold_shift_of_all_cells_V": {"mean": -0.005, "standard_error": 0.066, "cells": 121, "mean_from_the_stack_with_no_layer": 0.246}, "r2SCAN": {"vacuum_step_hafnia_less_silica_eV": -1.364, "slab_gap_eV": 3.058, "highest_filled_state_shares": {"O": 0.96, "Si": 0.03, "Hf": 0.01, "Sn": 0.01}, "lowest_empty_state_shares": {"O": 0.61, "Si": 0.02, "Hf": 0.04, "Sn": 0.33}, "threshold_shift_V": -0.254, "largest_force_left_eV_per_angstrom": 0.107, "dopants": {"Sn": {"effective_coordination_number": 4.98, "oxygen_bond_angstrom": 2.033, "share_of_its_oxygens_on_Si": 0.43, "share_of_its_oxygens_on_Hf": 0.47}}, "Si_O_Si_bridges": 42, "oxygens_on_one_Si": 12, "O_O_bonds": 0}, "structure_from_the_learned_potentials": {"cell_angstrom": [10.5, 10.5, 30.0], "elements": "O O O O O O Si Si O Si Si O Si Si O O O Si O O O O O Si O Si O O O O O O Si O O Si Si Si O Si O O O O Si O O O Si O O Si Si Si O Si O O O Si O Si O O O Si O O O Si O O O Hf O Hf O O Hf O O O O O Hf Hf O O O O O O Hf O Hf O O O O Hf O O O O O O Hf Hf Hf Hf O O Hf O O O Hf Hf O O O Hf O O O Hf Hf Hf O Hf O O O Hf Hf O O Hf O O O O O Hf O O Sn O O O Sn O Sn O Sn O Sn O Sn O O Sn Sn O O O O O", "tags": "010010110101110000001111100001100101110110010101000011100010001111111111211221122212122212112112111122211112121122222122212122222121121112112111111111111111111111111111", "positions_angstrom": [[6.141, 8.973, 7.739], [0.215, 6.195, 12.216], [9.391, 1.949, 9.499], [10.166, 5.298, 6.693], [0.815, 7.934, 10.463], [6.963, 2.756, 8.851], [8.321, 3.191, 9.636], [1.227, 10.194, 13.91], [1.742, 6.793, 5.921], [5.003, 8.801, 10.737], [8.683, 5.002, 7.299], [8.687, 0.103, 11.503], [6.237, 5.22, 12.98], [5.635, 10.483, 13.046], [5.403, 3.307, 6.893], [3.148, 7.397, 8.097], [1.824, 9.548, 8.422], [3.17, 6.574, 6.693], [3.683, 3.306, 8.871], [4.172, 9.455, 9.488], [6.65, 8.811, 10.852], [6.012, 3.605, 12.907], [0.64, 8.923, 13.026], [3.13, 3.72, 10.373], [4.553, 7.255, 10.575], [0.199, 6.823, 6.443], [8.494, 9.266, 7.015], [4.538, 7.1, 5.964], [6.724, 8.22, 5.443], [2.93, 2.396, 11.263], [10.208, 4.319, 14.875], [7.877, 6.436, 7.077], [0.592, 8.653, 9.009], [1.846, 4.73, 10.606], [10.077, 9.801, 9.492], [9.038, 0.415, 9.94], [0.085, 7.796, 11.937], [0.617, 5.102, 15.931], [7.638, 0.006, 9.253], [7.866, 9.219, 11.863], [7.06, 9.51, 13.322], [3.407, 5.007, 6.944], [8.854, 4.558, 8.872], [8.694, 7.687, 15.587], [5.357, 8.448, 6.382], [8.963, 8.053, 11.917], [4.016, 9.436, 6.724], [0.73, 6.667, 15.536], [8.147, 7.855, 6.233], [7.968, 3.675, 6.613], [6.979, 1.038, 6.906], [7.304, 10.127, 7.726], [2.198, 2.378, 12.74], [5.199, 5.787, 10.385], [3.17, 2.86, 13.935], [4.506, 4.257, 7.86], [0.11, 7.644, 7.845], [5.345, 5.358, 8.773], [1.97, 4.24, 16.152], [3.329, 9.028, 8.172], [9.567, 7.525, 5.465], [6.842, 2.643, 7.241], [7.929, 3.187, 11.201], [8.095, 2.331, 13.726], [5.089, 0.704, 14.37], [7.097, 2.511, 12.44], [4.317, 4.608, 11.013], [6.825, 7.76, 20.42], [6.433, 5.812, 11.45], [1.33, 5.0, 12.178], [2.412, 5.531, 13.247], [1.791, 0.804, 12.878], [10.313, 3.534, 24.555], [3.288, 9.131, 19.323], [6.788, 5.194, 20.91], [10.311, 10.225, 23.029], [5.062, 9.106, 22.742], [0.362, 9.355, 17.068], [5.018, 6.533, 20.475], [5.061, 6.384, 22.543], [5.062, 3.855, 22.733], [6.809, 3.535, 24.552], [4.985, 10.35, 19.073], [8.561, 9.11, 22.736], [4.971, 1.406, 20.338], [6.811, 4.973, 23.023], [10.314, 6.341, 24.494], [10.309, 1.091, 24.506], [6.749, 2.473, 20.7], [1.56, 9.105, 22.738], [1.79, 4.642, 18.965], [6.572, 6.997, 16.857], [1.56, 7.632, 24.126], [3.278, 0.023, 20.941], [3.126, 3.233, 17.925], [8.562, 3.86, 22.74], [5.076, 5.704, 13.993], [8.4, 5.266, 18.955], [3.389, 5.258, 20.945], [6.759, 9.282, 19.0], [5.069, 1.134, 22.545], [8.561, 6.387, 22.54], [3.308, 8.781, 24.557], [6.833, 10.471, 20.786], [3.249, 7.713, 20.728], [1.547, 10.371, 19.015], [6.784, 3.838, 19.236], [1.561, 2.386, 24.131], [8.551, 6.64, 20.441], [5.061, 7.634, 24.129], [1.007, 2.322, 18.018], [10.249, 5.197, 17.336], [10.314, 4.971, 23.023], [3.312, 6.338, 24.498], [1.566, 6.382, 22.54], [10.31, 8.782, 24.553], [3.311, 10.219, 23.028], [10.295, 9.107, 19.128], [6.811, 6.341, 24.497], [6.812, 8.783, 24.555], [8.562, 1.14, 22.545], [1.505, 1.284, 20.461], [1.563, 3.853, 22.736], [6.362, 9.83, 16.914], [3.313, 3.532, 24.554], [3.312, 4.971, 23.024], [8.56, 7.637, 24.125], [5.063, 2.387, 24.127], [3.314, 1.09, 24.498], [8.542, 1.294, 20.396], [1.557, 1.133, 22.548], [10.333, 5.165, 20.747], [4.848, 7.785, 18.742], [6.812, 10.225, 23.03], [10.27, 3.909, 19.064], [10.262, 10.424, 20.857], [8.667, 7.811, 18.547], [8.562, 2.387, 24.132], [10.344, 7.669, 20.532], [8.518, 2.724, 18.882], [6.816, 1.092, 24.506], [3.101, 2.359, 19.892], [10.384, 2.47, 20.553], [1.695, 6.289, 20.32], [5.175, 2.676, 18.665], [0.938, 3.443, 12.596], [8.482, 6.297, 17.083], [4.401, 4.321, 16.558], [8.576, 10.329, 18.932], [2.341, 9.526, 14.954], [6.929, 8.496, 15.44], [5.067, 8.593, 14.922], [1.833, 8.018, 16.43], [1.672, 7.661, 18.655], [1.242, 0.69, 16.802], [3.295, 6.671, 16.072], [4.814, 6.252, 17.201], [6.274, 1.156, 12.1], [4.391, 10.223, 15.941], [7.66, 4.481, 16.537], [0.368, 0.617, 14.992], [8.317, 3.977, 14.753], [3.474, 4.693, 14.691], [3.178, 1.376, 16.773], [7.674, 5.491, 13.686], [4.618, 9.611, 12.112], [3.236, 9.262, 17.256], [5.272, 5.275, 18.879]]}, "structure_after_r2SCAN": {"cell_angstrom": [10.5, 10.5, 30.0], "elements": "O O O O O O Si Si O Si Si O Si Si O O O Si O O O O O Si O Si O O O O O O Si O O Si Si Si O Si O O O O Si O O O Si O O Si Si Si O Si O O O Si O Si O O O Si O O O Si O O O Hf O Hf O O Hf O O O O O Hf Hf O O O O O O Hf O Hf O O O O Hf O O O O O O Hf Hf Hf Hf O O Hf O O O Hf Hf O O O Hf O O O Hf Hf Hf O Hf O O O Hf Hf O O Hf O O O O O Hf O O Sn O O O Sn O Sn O Sn O Sn O Sn O O Sn Sn O O O O O", "tags": "010010110101110000001111100001100101110110010101000011100010001111111111211221122212122212112112111122211112121122222122212122222121121112112111111111111111111111111111", "positions_angstrom": [[6.141, 8.973, 7.739], [0.125, 6.02, 12.088], [9.391, 1.949, 9.499], [10.166, 5.298, 6.693], [0.809, 7.85, 10.407], [6.963, 2.756, 8.851], [8.322, 3.186, 9.624], [1.203, 9.994, 13.73], [1.742, 6.793, 5.921], [4.98, 8.739, 10.702], [8.683, 5.002, 7.299], [8.687, 0.033, 11.483], [6.222, 5.028, 12.904], [5.643, 10.356, 12.96], [5.403, 3.307, 6.893], [3.148, 7.397, 8.097], [1.824, 9.548, 8.422], [3.17, 6.574, 6.693], [3.683, 3.306, 8.871], [4.172, 9.455, 9.488], [6.624, 8.754, 10.761], [5.954, 3.418, 12.81], [0.557, 8.712, 12.94], [3.092, 3.656, 10.334], [4.522, 7.2, 10.57], [0.199, 6.823, 6.443], [8.494, 9.266, 7.015], [4.538, 7.1, 5.964], [6.724, 8.22, 5.443], [2.899, 2.277, 11.13], [10.185, 4.024, 14.651], [7.877, 6.436, 7.077], [0.592, 8.653, 9.009], [1.772, 4.612, 10.497], [10.077, 9.801, 9.492], [9.041, 0.41, 9.933], [0.022, 7.624, 11.829], [0.61, 4.813, 15.694], [7.638, 0.006, 9.253], [7.863, 9.131, 11.75], [7.074, 9.392, 13.216], [3.407, 5.007, 6.944], [8.854, 4.558, 8.872], [8.705, 7.404, 15.346], [5.357, 8.448, 6.382], [8.913, 7.925, 11.754], [4.016, 9.436, 6.724], [0.715, 6.372, 15.288], [8.147, 7.855, 6.233], [7.968, 3.675, 6.613], [6.979, 1.038, 6.906], [7.304, 10.127, 7.726], [2.115, 2.172, 12.565], [5.156, 5.733, 10.381], [3.098, 2.605, 13.765], [4.506, 4.257, 7.86], [0.11, 7.644, 7.845], [5.345, 5.358, 8.773], [1.95, 3.95, 15.936], [3.329, 9.028, 8.172], [9.567, 7.525, 5.465], [6.842, 2.643, 7.241], [7.912, 3.124, 11.185], [8.01, 2.039, 13.606], [5.162, 0.562, 14.311], [7.043, 2.336, 12.322], [4.236, 4.58, 11.008], [6.831, 7.364, 20.12], [6.412, 5.694, 11.414], [1.232, 4.819, 12.055], [2.327, 5.313, 13.122], [1.708, 0.596, 12.658], [10.329, 3.116, 24.238], [3.302, 8.749, 19.04], [6.794, 4.783, 20.598], [10.327, 9.806, 22.712], [5.077, 8.688, 22.425], [0.371, 9.005, 16.784], [5.032, 6.129, 20.17], [5.077, 5.966, 22.226], [5.078, 3.436, 22.416], [6.825, 3.117, 24.235], [5.002, 9.979, 18.769], [8.577, 8.691, 22.42], [4.983, 1.032, 20.026], [6.827, 4.555, 22.706], [10.33, 5.922, 24.178], [10.325, 0.673, 24.189], [6.777, 2.071, 20.348], [1.576, 8.686, 22.421], [1.789, 4.305, 18.686], [6.583, 6.7, 16.581], [1.576, 7.214, 23.809], [3.286, -0.359, 20.627], [3.14, 2.918, 17.672], [8.578, 3.441, 22.423], [5.053, 5.512, 13.897], [8.411, 4.91, 18.677], [3.413, 4.858, 20.624], [6.799, 8.911, 18.732], [5.085, 0.715, 22.228], [8.577, 5.968, 22.223], [3.324, 8.362, 24.24], [6.855, 10.073, 20.484], [3.267, 7.326, 20.44], [1.565, 10.042, 18.696], [6.809, 3.455, 18.886], [1.577, 1.967, 23.814], [8.56, 6.253, 20.161], [5.076, 7.215, 23.812], [1.019, 2.004, 17.769], [10.24, 4.905, 17.09], [10.329, 4.553, 22.706], [3.328, 5.919, 24.181], [1.582, 5.963, 22.223], [10.325, 8.363, 24.236], [3.327, 9.8, 22.711], [10.323, 8.724, 18.837], [6.826, 5.923, 24.18], [6.828, 8.364, 24.238], [8.578, 0.721, 22.228], [1.52, 0.926, 20.171], [1.579, 3.434, 22.419], [6.427, 9.534, 16.681], [3.328, 3.114, 24.236], [3.328, 4.552, 22.706], [8.576, 7.218, 23.808], [5.079, 1.969, 23.81], [3.33, 0.672, 24.181], [8.565, 0.923, 20.082], [1.573, 0.714, 22.231], [10.334, 4.777, 20.46], [4.84, 7.406, 18.446], [6.827, 9.806, 22.713], [10.276, 3.545, 18.778], [10.303, 10.03, 20.545], [8.669, 7.465, 18.275], [8.578, 1.968, 23.815], [10.358, 7.277, 20.231], [8.555, 2.348, 18.555], [6.832, 0.674, 24.188], [3.118, 2.003, 19.62], [10.386, 2.094, 20.267], [1.707, 5.921, 20.027], [5.179, 2.308, 18.354], [0.858, 3.242, 12.417], [8.483, 5.995, 16.823], [4.404, 3.998, 16.295], [8.608, 9.968, 18.634], [2.342, 9.313, 14.73], [6.947, 8.219, 15.188], [5.074, 8.371, 14.711], [1.859, 7.722, 16.119], [1.677, 7.33, 18.374], [1.274, 0.346, 16.598], [3.294, 6.35, 15.816], [4.841, 5.922, 16.903], [6.22, 1.0, 11.941], [4.463, 9.974, 15.801], [7.613, 4.159, 16.374], [0.358, 0.406, 14.82], [8.299, 3.666, 14.611], [3.442, 4.437, 14.489], [3.197, 1.066, 16.569], [7.664, 5.236, 13.619], [4.581, 9.491, 12.094], [3.257, 8.926, 16.987], [5.313, 4.912, 18.556]]}, "run_times": ["melt and quench of 2 cells with the learned potential PET-MAD, 64 runs (168 atoms): 2,210 to 6,397 s each on 4 vCPUs (AMD EPYC, Intel Xeon).", "r²SCAN relaxation, 126 runs (168 atoms): 108 to 1,826 s each on 16 vCPUs (AMD EPYC, Intel Xeon).", "HSE06 single point, 4 runs (168 atoms): 455 to 894 s each on 16 vCPUs (AMD EPYC, Intel Xeon)."]}